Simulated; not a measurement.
{"material": "amorphous Ta₀.₉Be₀.₁O₂.₀₁N₀.₂₂ on monolayer WSe₂", "family": "amorphous insulators on monolayer channels", "design": {"channel": "WSe2", "host": "Ta", "guest": "Be", "share": 0.1, "nitrogen": 0.1}, "what": "one periodic stack of amorphous Ta₀.₉Be₀.₁O₂.₀₁N₀.₂₂ and monolayer WSe₂, with two interfaces", "formula": "Be4Ta35W12H8N9O82Se24", "method": "A stack is periodic, with one perfect trigonal prismatic sheet of 12 formula units between the two faces of a film of the insulator. The film was melted and quenched alone by the learned potential PET-MAD, with every mass set to 25 u, and four hydrogens on each face, which extra anions balance (two H₂O in an oxide). Restraints kept it within 21 Å, the anions apart, and each hydrogen on an anion near its face. That potential, with D3's dispersion, laid the sheet on the film and set the stack's height. Then r²SCAN+rVV10 relaxed its atoms for up to about eight steps at Γ, and r²SCAN at one other k-point lined up the sheet and the film's middle by the potentials at their atoms. The insulator's edges are medians over 6 cells of the glass alone, which PET-MAD quenched and r²SCAN relaxed. They are from PBE0 with 1/ε∞ of exact exchange, in one snapshot of PET-MAD's zero-point and 300 K vibrations. The sheet is cut from the 2H crystal, as r²SCAN+rVV10 relaxes that. Its edges are the free sheet's in HSE06, each moved as spin–orbit coupling moves r²SCAN's. The code is our DFT code, but for the crystal, the spin–orbit shifts and the glass's ε∞, which are VASP's.", "check_against_measurements": {"summary": "This method failed its check, against 20 barriers for holes by photoemission on MoS₂ and WS₂ of one or more layers. A change of insulator was 1.31 eV off (root mean square), where 0.5 was allowed and predicting no change gives 1.28. The values were 1.0 eV off, and the worst, one each of TiO₂ and ZnO, 2.5 eV. Three changes of channel on silica were 0.95 eV off, against 0.57. Six conduction edges by internal photoemission were from 0.4 eV too low to 1.4 eV too high. These figures are from before hydrogen was tethered to the anions in the melt. The channel's gap, which the barrier for electrons subtracts, is unchecked, as are the density, the permittivity and the bonds.", "properties": {}}, "caveats": ["The barriers rest on the dipoles of the film's faces, which the potential and the assumed amount of hydrogen set, and the standard errors leave that out. The potential feels no long-range field, and nothing keeps a film unpolarised. So a stack's barriers are for the film's middle, between faces whose own can differ by 2 eV. An insulator that is grown on a sheet may meet it quite differently, and its screening of the sheet's gap isn't included.", "A stack has a gap if r²SCAN gives it over 0.3 eV at its one k-point. The others are averaged in, and the mean is unsound if they are the majority.", "By our own rule, a cell is partly crystallised if its cations' strongest Bragg peak is over half a perfect crystal's. Glassy ones have 0.15 to 0.4 of it, and some lie between.", "The hybrid's gaps of these glasses can miss those of real films by about 2 eV either way. Silica's is 9.9 eV against a measured 8.9 (Afanas'ev and Stesmans, 2000).", "The quick quench leaves defects in some films, such as molecules of water, or silicon with under four anions."], "this_stack": {"electron_barrier_ev": 0.612, "hole_barrier_ev": 2.29, "r2scan_gap_at_one_k_point_ev": 2.099}, "mean_of_all_stacks": {"electron_barrier_ev": 0.131, "hole_barrier_ev": 2.779, "percent_with_a_gap": 100.0}, "partly_crystallised": false, "strongest_bragg_peak_of_the_cations": 0.209, "closest_pair_across_without_hydrogen": {"atoms": "Se–O", "angstrom": 3.1}, "hydrogens_on_no_anion": 0, "oxygens_with_two_or_more_hydrogens": 1, "quench_ps": 13.8, "structure_from_learned_potential": {"lattice_angstrom": [[11.424, 0.0, 0.0], [-5.712, 9.894, 0.0], [0.0, 0.0, 27.595]], "sites_fractional": [["W", 0.1585, 0.6665, 0.0504], ["Se", 0.8259, 0.3324, 0.9894], ["Se", 0.8251, 0.3325, 0.1104], ["W", 0.326, 0.9991, 0.0495], ["Se", 0.9929, 0.6656, 0.9893], ["Se", 0.9915, 0.6659, 0.1104], ["W", 0.1591, 0.1658, 0.0494], ["Se", 0.8257, 0.8325, 0.9899], ["Se", 0.8265, 0.8333, 0.1101], ["W", 0.3254, 0.4991, 0.051], ["Se", 0.9926, 0.1666, 0.9893], ["Se", 0.9932, 0.1661, 0.1099], ["W", 0.4924, 0.8329, 0.0504], ["Se", 0.1592, 0.4995, 0.9912], ["Se", 0.1578, 0.499, 0.1106], ["W", 0.4931, 0.3323, 0.0493], ["Se", 0.1592, 0.9992, 0.9892], ["Se", 0.1593, 0.9993, 0.1095], ["W", 0.659, 0.6658, 0.0503], ["Se", 0.3259, 0.3338, 0.9895], ["Se", 0.3267, 0.3318, 0.1092], ["W", 0.8261, 1.0, 0.0498], ["Se", 0.4902, 0.6644, 0.9913], ["Se", 0.4929, 0.6664, 0.1108], ["W", 0.6594, 0.166, 0.0497], ["Se", 0.3258, 0.8315, 0.9896], ["Se", 0.3258, 0.8334, 0.1104], ["W", 0.8259, 0.4991, 0.0498], ["Se", 0.493, 0.1656, 0.9891], ["Se", 0.4925, 0.1659, 0.1098], ["W", 0.9927, 0.8321, 0.0496], ["Se", 0.6595, 0.5001, 0.9895], ["Se", 0.6587, 0.4986, 0.11], ["W", 0.9912, 0.332, 0.0502], ["Se", 0.6586, 0.9982, 0.9897], ["Se", 0.66, 0.0001, 0.1103], ["Ta", 0.3036, 0.8377, 0.7706], ["Ta", 0.3323, 0.6913, 0.6809], ["O", 0.4309, 0.7764, 0.619], ["O", 0.7909, 0.5768, 0.5302], ["O", 0.0621, 0.3007, 0.2468], ["O", 0.8602, 0.7579, 0.3936], ["O", 0.1834, 0.2352, 0.5892], ["O", 0.5732, 0.6302, 0.7631], ["Ta", 0.1923, 0.5094, 0.8044], ["Ta", 0.5127, 0.3686, 0.3164], ["O", 0.4184, 0.9777, 0.8092], ["O", 0.2579, 0.125, 0.4166], ["O", 0.4915, 0.1775, 0.4285], ["Ta", 0.5526, 0.6696, 0.8309], ["O", 0.2297, 0.0154, 0.6192], ["O", 0.4198, 0.8591, 0.7164], ["O", 0.2538, 0.3881, 0.7869], ["Ta", 0.767, 0.8967, 0.6118], ["O", 0.3804, 0.12, 0.6996], ["O", 0.7075, 0.9403, 0.4106], ["O", 0.7454, 0.6899, 0.8371], ["O", 0.952, 0.9842, 0.6401], ["O", 0.7856, 0.2418, 0.5491], ["O", 0.4861, 0.986, 0.3592], ["O", 0.9735, 0.0272, 0.7477], ["O", 0.0255, 0.2411, 0.6798], ["O", 0.6645, 0.1464, 0.8291], ["O", 0.5445, 0.5514, 0.3251], ["O", 0.2313, 0.1462, 0.7704], ["Ta", 0.4402, 0.3098, 0.4393], ["O", 0.2429, 0.6368, 0.7456], ["N", 0.2451, 0.4552, 0.3087], ["O", 0.1847, 0.704, 0.8207], ["N", 0.1611, 0.4741, 0.8746], ["Ta", 0.8142, 0.6011, 0.454], ["O", 0.8818, 0.0522, 0.2312], ["O", 0.3207, 0.4832, 0.5928], ["Ta", 0.3826, 0.5293, 0.356], ["O", 0.2024, 0.1923, 0.8574], ["Ta", 0.7296, 0.2034, 0.6155], ["O", 0.1896, 0.1858, 0.2049], ["O", 0.9071, 0.5796, 0.8034], ["O", 0.8101, 0.5109, 0.3925], ["Ta", 0.3532, 0.3041, 0.8187], ["O", 0.924, 0.1074, 0.833], ["N", 0.5148, 0.06, 0.5969], ["Ta", 0.9319, 0.3973, 0.5199], ["O", 0.5239, 0.5272, 0.5394], ["O", 0.4666, 0.7269, 0.3568], ["O", 0.6898, 0.9339, 0.3022], ["O", 0.9666, 0.6821, 0.3158], ["O", 0.5971, 0.7398, 0.8961], ["O", 0.3457, 0.8257, 0.5232], ["Be", 0.8963, 0.449, 0.7829], ["Ta", 0.8841, 0.725, 0.797], ["O", 0.3355, 0.3036, 0.4935], ["N", 0.1392, 0.9027, 0.5284], ["Ta", 0.1862, 0.8028, 0.485], ["N", 0.7722, 0.071, 0.6362], ["O", 0.1798, 0.1924, 0.3076], ["O", 0.915, 0.9099, 0.2981], ["Ta", 0.8935, 0.0692, 0.6932], ["O", 0.9987, 0.0063, 0.3868], ["O", 0.1495, 0.6211, 0.4644], ["O", 0.616, 0.2515, 0.6586], ["Ta", 0.0586, 0.9, 0.5864], ["O", 0.0089, 0.4159, 0.7913], ["Ta", 0.4846, 0.8937, 0.5695], ["O", 0.4692, 0.2331, 0.8186], ["Ta", 0.4138, 0.1334, 0.6341], ["Ta", 0.8755, 0.5007, 0.3331], ["O", 0.919, 0.3976, 0.2879], ["O", 0.6962, 0.4178, 0.3064], ["O", 0.6701, 0.7014, 0.614], ["O", 0.7806, 0.0985, 0.74], ["O", 0.9389, 0.5881, 0.6899], ["O", 0.4223, 0.3398, 0.2591], ["O", 0.8716, 0.8595, 0.563], ["Ta", 0.594, 0.9056, 0.357], ["Ta", 0.1923, 0.3533, 0.6427], ["O", 0.0958, 0.2965, 0.3857], ["N", 0.7424, 0.7323, 0.4757], ["N", 0.381, 0.3567, 0.3778], ["O", 0.7732, 0.3662, 0.7488], ["O", 0.1976, 0.9031, 0.7473], ["O", 0.3009, 0.5276, 0.418], ["O", 0.6075, 0.4575, 0.4487], ["O", 0.0002, 0.7241, 0.4595], ["Ta", 0.1163, 0.4665, 0.4306], ["O", 0.6485, 0.8755, 0.8099], ["O", 0.9113, 0.1516, 0.3198], ["N", 0.038, 0.3481, 0.4825], ["O", 0.0369, 0.5315, 0.5661], ["O", 0.9996, 0.7272, 0.6076], ["O", 0.3285, 0.4879, 0.2078], ["Ta", 0.3605, 0.0423, 0.3826], ["O", 0.4442, 0.2877, 0.5971], ["Ta", 0.0393, 0.5864, 0.6347], ["O", 0.4709, 0.4746, 0.8462], ["Ta", 0.6384, 0.6638, 0.6998], ["Ta", 0.1605, 0.1784, 0.3734], ["O", 0.8212, 0.7299, 0.7367], ["O", 0.7264, 0.8583, 0.684], ["O", 0.6589, 0.5135, 0.6819], ["Ta", 0.2439, 0.3349, 0.2495], ["O", 0.2851, 0.9025, 0.4321], ["O", 0.1824, 0.9474, 0.3469], ["O", 0.9299, 0.0227, 0.4817], ["Be", 0.2676, 0.0585, 0.7364], ["Ta", 0.9882, 0.8514, 0.3431], ["O", 0.6496, 0.895, 0.5566], ["O", 0.8568, 0.4541, 0.4737], ["O", 0.3065, 0.3449, 0.6817], ["O", 0.1645, 0.5117, 0.6579], ["Ta", 0.7504, 0.0586, 0.8054], ["Ta", 0.8412, 0.9019, 0.438], ["O", 0.4367, 0.1822, 0.3335], ["Ta", 0.7639, 0.423, 0.6883], ["Ta", 0.3579, 0.3625, 0.5601], ["Be", 0.8495, 0.0097, 0.2901], ["N", 0.8677, 0.3801, 0.639], ["Ta", 0.0642, 0.0723, 0.8086], ["Ta", 0.0287, 0.3324, 0.3151], ["O", 0.3845, 0.6534, 0.8261], ["O", 0.0103, 0.4582, 0.3706], ["O", 0.0223, 0.8999, 0.8258], ["Be", 0.5204, 0.1297, 0.8194], ["Ta", 0.7021, 0.6677, 0.5422], ["O", 0.4607, 0.6309, 0.6835], ["O", 0.2052, 0.7411, 0.6524], ["H", 0.9335, 0.0151, 0.2169], ["H", 0.9453, 0.152, 0.2308], ["H", 0.2475, 0.1496, 0.1976], ["H", 0.3496, 0.5773, 0.217], ["H", 0.6841, 0.7608, 0.9085], ["H", 0.0698, 0.4128, 0.8897], ["H", 0.2345, 0.5142, 0.8999], ["H", 0.1905, 0.7239, 0.8548]]}, "structure_after_r2scan": {"lattice_angstrom": [[11.424, 0.0, 0.0], [-5.712, 9.894, 0.0], [0.0, 0.0, 27.595]], "sites_fractional": [["W", 0.1218, 0.6691, 0.0495], ["Se", 0.7889, 0.3356, 0.9887], ["Se", 0.7879, 0.3354, 0.1098], ["W", 0.289, 0.0025, 0.0488], ["Se", 0.9556, 0.6687, 0.9886], ["Se", 0.955, 0.6686, 0.1099], ["W", 0.1222, 0.1689, 0.0489], ["Se", 0.7897, 0.8362, 0.9895], ["Se", 0.7889, 0.8357, 0.1096], ["W", 0.2885, 0.5018, 0.0496], ["Se", 0.9554, 0.1696, 0.9886], ["Se", 0.9562, 0.169, 0.1099], ["W", 0.4556, 0.8356, 0.0493], ["Se", 0.1214, 0.5021, 0.9896], ["Se", 0.1218, 0.5022, 0.1101], ["W", 0.4554, 0.3357, 0.0487], ["Se", 0.1221, 0.0021, 0.9883], ["Se", 0.1224, 0.0023, 0.1094], ["W", 0.6212, 0.6684, 0.0492], ["Se", 0.2885, 0.3361, 0.9883], ["Se", 0.2888, 0.3346, 0.1094], ["W", 0.789, 0.0032, 0.0493], ["Se", 0.4539, 0.6681, 0.989], ["Se", 0.4552, 0.6689, 0.11], ["W", 0.6219, 0.1687, 0.049], ["Se", 0.2888, 0.8351, 0.9886], ["Se", 0.289, 0.8363, 0.1096], ["W", 0.7885, 0.5024, 0.0491], ["Se", 0.4557, 0.169, 0.9882], ["Se", 0.4552, 0.1693, 0.1094], ["W", 0.9562, 0.8353, 0.0492], ["Se", 0.6223, 0.503, 0.9883], ["Se", 0.6213, 0.5017, 0.1096], ["W", 0.9549, 0.3352, 0.0496], ["Se", 0.6221, 0.0019, 0.9886], ["Se", 0.6223, 0.0027, 0.1098], ["Ta", 0.3219, 0.8423, 0.7691], ["Ta", 0.3579, 0.7036, 0.6779], ["O", 0.4796, 0.7982, 0.6212], ["O", 0.8086, 0.5473, 0.5311], ["O", 0.0466, 0.2734, 0.2557], ["O", 0.8575, 0.7338, 0.3975], ["O", 0.1983, 0.2411, 0.5899], ["O", 0.6037, 0.6412, 0.7564], ["Ta", 0.215, 0.518, 0.8], ["Ta", 0.5083, 0.3617, 0.3244], ["O", 0.4357, 0.9839, 0.8071], ["O", 0.2567, 0.109, 0.424], ["O", 0.4882, 0.1554, 0.44], ["Ta", 0.5777, 0.6818, 0.8241], ["O", 0.2501, 0.033, 0.6206], ["O", 0.4413, 0.8663, 0.7155], ["O", 0.2672, 0.3906, 0.7816], ["Ta", 0.7775, 0.9044, 0.6051], ["O", 0.4101, 0.1236, 0.7011], ["O", 0.6987, 0.9076, 0.4162], ["O", 0.7729, 0.7053, 0.8267], ["O", 0.9674, 0.003, 0.633], ["O", 0.7668, 0.2409, 0.5392], ["O", 0.4901, 0.9764, 0.3664], ["O", 0.9984, 0.0508, 0.7402], ["O", 0.0269, 0.2591, 0.6733], ["O", 0.684, 0.1572, 0.8241], ["O", 0.5329, 0.5376, 0.3373], ["O", 0.2542, 0.1576, 0.7646], ["Ta", 0.4418, 0.2925, 0.4448], ["O", 0.2544, 0.6445, 0.7402], ["N", 0.2271, 0.4275, 0.3178], ["O", 0.2066, 0.711, 0.8202], ["N", 0.1987, 0.4854, 0.8706], ["Ta", 0.8239, 0.585, 0.4518], ["O", 0.8688, 0.0254, 0.2387], ["O", 0.335, 0.4928, 0.5904], ["Ta", 0.3618, 0.5106, 0.3658], ["O", 0.2259, 0.2042, 0.8523], ["Ta", 0.7368, 0.2064, 0.6056], ["O", 0.1848, 0.1648, 0.2137], ["O", 0.9359, 0.6005, 0.791], ["O", 0.7933, 0.4857, 0.3924], ["Ta", 0.3755, 0.3132, 0.8129], ["O", 0.946, 0.1274, 0.8264], ["N", 0.5273, 0.0667, 0.5941], ["Ta", 0.9268, 0.4221, 0.5323], ["O", 0.5503, 0.5244, 0.5432], ["O", 0.4428, 0.7076, 0.3648], ["O", 0.6784, 0.8982, 0.3088], ["O", 0.9693, 0.6642, 0.3202], ["O", 0.6063, 0.7323, 0.8907], ["O", 0.3497, 0.8094, 0.5294], ["Be", 0.9247, 0.4667, 0.7737], ["Ta", 0.9134, 0.7463, 0.7872], ["O", 0.3428, 0.2979, 0.4985], ["N", 0.1505, 0.9081, 0.5303], ["Ta", 0.184, 0.7821, 0.4944], ["N", 0.789, 0.082, 0.6275], ["O", 0.1647, 0.1718, 0.3176], ["O", 0.9166, 0.8922, 0.305], ["Ta", 0.9063, 0.0821, 0.6875], ["O", 0.0024, 0.9833, 0.3945], ["O", 0.1636, 0.6217, 0.458], ["O", 0.6463, 0.2637, 0.6539], ["Ta", 0.0769, 0.9258, 0.5873], ["O", 0.0313, 0.4294, 0.7883], ["Ta", 0.5014, 0.8986, 0.568], ["O", 0.4889, 0.2403, 0.815], ["Ta", 0.434, 0.1405, 0.6351], ["Ta", 0.8672, 0.4797, 0.3335], ["O", 0.9035, 0.3666, 0.2925], ["O", 0.6881, 0.4101, 0.3067], ["O", 0.6881, 0.7069, 0.613], ["O", 0.7908, 0.1057, 0.7335], ["O", 0.9738, 0.5955, 0.6825], ["O", 0.4085, 0.3281, 0.2694], ["O", 0.8817, 0.8551, 0.5616], ["Ta", 0.5845, 0.8809, 0.3632], ["Ta", 0.2006, 0.364, 0.6395], ["O", 0.07, 0.2658, 0.3981], ["N", 0.756, 0.7154, 0.4806], ["N", 0.3701, 0.3416, 0.3867], ["O", 0.8086, 0.3829, 0.7369], ["O", 0.2141, 0.9065, 0.7451], ["O", 0.2684, 0.4925, 0.4242], ["O", 0.612, 0.4393, 0.4531], ["O", 0.0055, 0.7164, 0.4633], ["Ta", 0.0839, 0.4431, 0.4419], ["O", 0.6744, 0.8881, 0.8063], ["O", 0.8929, 0.1207, 0.3284], ["N", 0.0447, 0.3702, 0.506], ["O", 0.0761, 0.6083, 0.5546], ["O", 0.0188, 0.7583, 0.6134], ["O", 0.3042, 0.4634, 0.2131], ["Ta", 0.3601, 0.0237, 0.3919], ["O", 0.462, 0.2985, 0.6024], ["Ta", 0.0793, 0.6232, 0.6253], ["O", 0.4939, 0.4867, 0.8377], ["Ta", 0.6655, 0.6782, 0.6931], ["Ta", 0.1592, 0.1695, 0.3833], ["O", 0.8493, 0.7514, 0.7264], ["O", 0.7432, 0.8738, 0.6783], ["O", 0.689, 0.5259, 0.6759], ["Ta", 0.2295, 0.3155, 0.2558], ["O", 0.2882, 0.8901, 0.4425], ["O", 0.1871, 0.9271, 0.3542], ["O", 0.9235, 0.013, 0.485], ["Be", 0.289, 0.0631, 0.7348], ["Ta", 0.9926, 0.8336, 0.3486], ["O", 0.6655, 0.9037, 0.5499], ["O", 0.896, 0.4556, 0.4667], ["O", 0.3088, 0.3557, 0.6812], ["O", 0.1855, 0.5328, 0.6511], ["Ta", 0.7704, 0.0715, 0.7998], ["Ta", 0.8447, 0.888, 0.4418], ["O", 0.4407, 0.1803, 0.3471], ["Ta", 0.7965, 0.4416, 0.677], ["Ta", 0.3771, 0.3698, 0.5626], ["Be", 0.8386, 0.9809, 0.2972], ["N", 0.8891, 0.408, 0.6142], ["Ta", 0.0868, 0.0939, 0.803], ["Ta", 0.0108, 0.3022, 0.3242], ["O", 0.4114, 0.669, 0.8138], ["O", 0.9889, 0.4286, 0.3749], ["O", 0.0416, 0.9205, 0.8189], ["Be", 0.5388, 0.1365, 0.8162], ["Ta", 0.7327, 0.6538, 0.5456], ["O", 0.4796, 0.6376, 0.6817], ["O", 0.2483, 0.7697, 0.6421], ["H", 0.9193, 0.989, 0.2232], ["H", 0.9316, 0.1253, 0.2383], ["H", 0.2307, 0.1137, 0.2118], ["H", 0.3215, 0.5545, 0.2141], ["H", 0.6874, 0.7575, 0.909], ["H", 0.109, 0.4269, 0.8872], ["H", 0.2744, 0.5283, 0.8952], ["H", 0.2208, 0.7329, 0.8541]]}, "definitions": "The barrier for holes is the channel's valence edge less the insulator's, and that for electrons is the insulator's conduction edge less the channel's. By our own rule, the glass's valence edge passes over one filled level for every 20 anions, which in oxides usually puts it 0.2 to 0.7 eV under the highest, and with nitrogen can put it further. Its conduction edge passes over up to as many empty levels that are spread over fewer than ten atoms.", "run_times": ["r²SCAN and HSE06 on the channel in our DFT code, 2 runs (3 to 12 atoms): 24 to 45 s each on 16 vCPUs (AMD EPYC, Intel Xeon).", "melt, quench and vibrations of the glass with PET-MAD, 6 runs (97 atoms): 979 to 2,559 s each on 4 vCPUs (AMD EPYC, Intel Xeon).", "r²SCAN relaxation of the glass in our DFT code, 6 runs (97 atoms): 176 to 738 s each on 16 vCPUs (AMD EPYC, Intel Xeon).", "levels of the glass in our DFT code, once with HSE06 and twice with dielectric-dependent PBE0, 6 runs (97 atoms): 195 to 451 s each on 16 vCPUs (AMD EPYC).", "melt and quench of the film with PET-MAD, 16 runs (138 atoms): 1,253 to 2,501 s each on 4 vCPUs (AMD EPYC, Intel Xeon).", "relaxation of the sheet on the film with PET-MAD and D3, 16 runs (174 atoms): 424 to 708 s each on 4 vCPUs (AMD EPYC, Intel Xeon).", "r²SCAN+rVV10 relaxation of the stack in our DFT code, 16 runs (174 atoms): 92 to 639 s each on 16 vCPUs (AMD EPYC, Intel Xeon)."]}